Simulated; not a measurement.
{"formula": "Sr2CaWO6", "space_group": "Pmmn", "property": "phonon spectrum", "method": {"name": "harmonic phonons by finite displacements in r²SCAN", "program": "Our DFT code for the forces and phonopy 4.13 for the interpolation, with our own scripts for the force constants and sums", "known_error": "In our tests of r²SCAN, 11 of 136 crystals with a measured structure had an imaginary mode, and in 7 crystals whose lowest mode was at 20i to 73i cm⁻¹, VASP's lay within 9 cm⁻¹ of it."}, "notes": ["The force constants are from frozen waves at 8 distinct wavevectors, on a superlattice that is at least 11 Å across.", "The LO–TO splitting is from Born charges and ε∞ found by perturbation theory in our DFT code with r²SCAN.", "The zone's boundary is listed only where a wave doubles the cell.", "The dispersion's lines are in the reciprocal axes of the conventional cell, and run from Γ up to the wave that doubles the primitive cell. A point with * is interpolated, which is least sure for the lowest branches, and can make a real mode imaginary. At ζ = 0 the longitudinal modes have their shift for that direction.", "A negative frequency is an imaginary one.", "Wavevectors q are in the reciprocal axes of the conventional cell.", "The values leave out spin–orbit coupling.", "The remaining notes are on the crystal's structure and ground state.", "A real form can lie above another if it is made at high pressure or temperature. DFT can also misrank two forms, as r²SCAN puts rutile above anatase, and hcp Co above bcc.", "In a wide-gap oxide of Ti, V, Nb, Ta, Mo or W, the gap in r²SCAN is typically 0 to 15% below the measured edge of absorption, by our tests."], "caution": "Some of these results are doubtful; see the notes after them.", "structure": {"origin_choice": 2, "cell": {"a": 5.78, "b": 8.243, "c": 5.98}, "sites": [["Sr", "4e", 0.25, 0.0115, 0.2105], ["Ca", "2a", 0.25, 0.25, 0.731], ["W", "2b", 0.25, 0.75, 0.7589], ["O", "4e", 0.25, 0.5186, 0.7777], ["O", "4f", 0.5089, 0.25, 0.4519], ["O", "4f", 0.5191, 0.25, 0.0019]], "relaxed_in": "r²SCAN", "starting_structure": "a calculated one from the Materials Project"}, "values": {"has_imaginary_modes": true, "most_imaginary_frequency_cm-1": -168, "most_imaginary_at": "Γ", "highest_frequency_cm-1": 875, "optical_frequencies_at_gamma_cm-1": [-168, -159, -151, -129, 24, 28, 40, 49, 61, 67, 76, 86, 91, 92, 93, 96, 97, 105, 129, 135, 148, 153, 166, 175, 180, 191, 194, 234, 247, 255, 269, 272, 278, 308, 320, 325, 353, 366, 371, 381, 391, 411, 414, 433, 449, 586, 595, 597, 628, 639, 644, 668, 669, 670, 768, 864, 874], "frequencies_at_zone_boundary_cm-1": {"q = (0, 1/2, 0)": [-155, -155, -107, -107, -35, -35, 39, 39, 51, 51, 55, 55, 75, 75, 81, 81, 91, 91, 109, 109, 115, 115, 147, 147, 156, 156, 179, 179, 195, 195, 247, 247, 270, 270, 291, 291, 319, 319, 337, 337, 378, 378, 398, 398, 422, 422, 433, 433, 592, 592, 607, 607, 662, 662, 670, 670, 778, 778, 870, 870], "q = (1/2, 0, 1/2)": [-143, -143, -16, -16, 33, 33, 52, 52, 54, 54, 73, 73, 83, 83, 83, 83, 115, 115, 137, 137, 143, 143, 150, 150, 174, 174, 185, 185, 198, 198, 265, 265, 266, 266, 267, 267, 352, 352, 357, 357, 372, 372, 374, 374, 426, 426, 443, 443, 596, 596, 616, 616, 634, 634, 679, 679, 771, 771, 864, 864], "q = (0, 0, 1/2)": [-137, -105, -105, -91, -59, -30, 31, 45, 46, 57, 58, 60, 77, 80, 81, 86, 93, 96, 103, 104, 105, 121, 138, 145, 150, 150, 170, 206, 226, 234, 247, 269, 272, 279, 296, 301, 309, 312, 333, 344, 369, 376, 378, 404, 414, 415, 441, 450, 584, 595, 604, 637, 638, 673, 673, 675, 753, 796, 870, 874], "q = (0, 1/2, 1/2)": [-116, -116, -94, -94, -35, -35, 40, 40, 47, 47, 63, 63, 73, 73, 79, 79, 85, 85, 93, 93, 110, 110, 132, 132, 152, 152, 204, 204, 221, 221, 278, 278, 295, 295, 297, 297, 300, 300, 307, 307, 384, 384, 391, 391, 409, 409, 446, 446, 590, 590, 605, 605, 665, 665, 673, 673, 786, 786, 873, 873], "q = (1/2, 0, 0)": [-99, -99, -63, -63, -52, -52, 54, 54, 60, 60, 73, 73, 75, 75, 88, 88, 93, 93, 107, 107, 111, 111, 145, 145, 176, 176, 188, 188, 214, 214, 269, 269, 287, 287, 293, 293, 323, 323, 334, 334, 363, 363, 389, 389, 416, 416, 437, 437, 591, 591, 624, 624, 637, 637, 677, 677, 793, 793, 866, 866], "q = (1/2, 1/2, 1/2)": [-91, -91, -59, -59, 27, 27, 57, 57, 63, 63, 63, 63, 89, 89, 92, 92, 107, 107, 117, 117, 125, 125, 138, 138, 182, 182, 198, 198, 203, 203, 268, 268, 269, 269, 313, 313, 317, 317, 347, 347, 368, 368, 374, 374, 430, 430, 439, 439, 595, 595, 606, 606, 666, 666, 666, 666, 779, 779, 864, 864], "q = (1/2, 1/2, 0)": [-88, -88, -67, -67, -47, -47, 60, 60, 62, 62, 67, 67, 68, 68, 84, 84, 89, 89, 107, 107, 110, 110, 149, 149, 154, 154, 202, 202, 204, 204, 286, 286, 293, 293, 299, 299, 310, 310, 318, 318, 369, 369, 384, 384, 418, 418, 435, 435, 597, 597, 597, 597, 665, 665, 671, 671, 800, 800, 867, 867]}, "dispersion_cm-1": {"(ζ, 0, 0)": {"ζ = 0": [-168, -159, -151, -129, 0, 0, 0, 24, 40, 49, 61, 67, 76, 86, 91, 92, 93, 95, 97, 105, 129, 130, 139, 148, 153, 166, 175, 180, 191, 194, 247, 255, 269, 272, 278, 307, 320, 325, 353, 366, 371, 381, 381, 391, 411, 414, 433, 449, 586, 595, 625, 628, 639, 644, 668, 669, 768, 788, 864, 874], "ζ = 1/4*": [-148, -126, -119, -119, -15, 38, 41, 53, 59, 60, 66, 74, 82, 86, 86, 88, 93, 95, 108, 108, 121, 124, 129, 136, 171, 173, 182, 188, 194, 204, 261, 271, 275, 278, 286, 299, 314, 324, 345, 352, 356, 382, 386, 394, 407, 423, 428, 446, 590, 593, 623, 626, 638, 641, 672, 676, 777, 792, 864, 872], "ζ = 1/2": [-99, -99, -63, -63, -52, -52, 54, 54, 60, 60, 73, 73, 75, 75, 88, 88, 93, 93, 107, 107, 111, 111, 145, 145, 176, 176, 188, 188, 214, 214, 269, 269, 287, 287, 293, 293, 323, 323, 334, 334, 363, 363, 389, 389, 416, 416, 437, 437, 591, 591, 624, 624, 637, 637, 677, 677, 793, 793, 866, 866]}, "(0, ζ, 0)": {"ζ = 0": [-168, -159, -151, -129, 0, 0, 0, 24, 28, 40, 61, 67, 76, 84, 91, 92, 93, 95, 97, 105, 129, 134, 135, 148, 153, 166, 175, 180, 191, 194, 234, 247, 269, 272, 278, 308, 320, 325, 353, 366, 368, 371, 391, 406, 411, 414, 433, 449, 586, 595, 597, 628, 644, 668, 669, 670, 768, 783, 864, 874], "ζ = 1/4*": [-158, -153, -152, -110, -37, 26, 27, 37, 41, 55, 66, 67, 73, 83, 87, 88, 89, 90, 95, 112, 127, 132, 143, 143, 148, 150, 177, 181, 193, 196, 238, 250, 266, 277, 278, 310, 310, 327, 336, 355, 373, 382, 386, 410, 414, 417, 430, 444, 588, 595, 598, 619, 653, 667, 669, 670, 771, 782, 866, 873], "ζ = 1/2": [-155, -155, -107, -107, -35, -35, 39, 39, 51, 51, 55, 55, 75, 75, 81, 81, 91, 91, 109, 109, 115, 115, 147, 147, 156, 156, 179, 179, 195, 195, 247, 247, 270, 270, 291, 291, 319, 319, 337, 337, 378, 378, 398, 398, 422, 422, 433, 433, 592, 592, 607, 607, 662, 662, 670, 670, 778, 778, 870, 870]}, "(0, 0, ζ)": {"ζ = 0": [-168, -159, -151, -129, 0, 0, 0, 24, 28, 40, 49, 61, 67, 76, 86, 92, 93, 95, 97, 105, 120, 129, 135, 152, 153, 166, 175, 180, 191, 194, 234, 247, 255, 269, 278, 308, 320, 325, 353, 366, 371, 381, 391, 395, 411, 414, 439, 449, 586, 595, 597, 639, 644, 668, 669, 670, 746, 786, 870, 874], "ζ = 1/4*": [-158, -136, -131, -111, -28, 26, 29, 40, 46, 49, 60, 64, 70, 79, 84, 87, 96, 98, 104, 110, 115, 121, 133, 139, 141, 160, 161, 202, 211, 218, 238, 262, 263, 271, 294, 296, 315, 324, 339, 360, 363, 371, 392, 406, 410, 413, 440, 449, 585, 596, 600, 638, 641, 671, 672, 672, 749, 790, 870, 875], "ζ = 1/2": [-137, -105, -105, -91, -59, -30, 31, 45, 46, 57, 58, 60, 77, 80, 81, 86, 93, 96, 103, 104, 105, 121, 138, 145, 150, 150, 170, 206, 226, 234, 247, 269, 272, 279, 296, 301, 309, 312, 333, 344, 369, 376, 378, 404, 414, 415, 441, 450, 584, 595, 604, 637, 638, 673, 673, 675, 753, 796, 870, 874]}}, "density_of_states": {"bin_width_cm-1": 50, "percent_of_modes": [4, 17, 12, 5, 4, 9, 7, 7, 7, 0, 0, 3, 4, 5, 0, 3, 0, 3], "percent_imaginary": 8.3}, "mean_frequency_cm-1": null, "zero_point_energy_meV_per_atom": null, "vibrational_entropy_J_per_K_mol_atoms": null, "isochoric_heat_capacity_J_per_K_mol_atoms": null}, "measured": ["Measured on Sr2CaWO6 (P21/c): highest zone-centre phonon 818 cm⁻¹ (powder, Raman)."], "ground_state": {"method": "r²SCAN", "program": "our DFT code", "energy_above_hull_meV_per_atom": 65, "magnetic_order": "none"}, "notes_on_the_results": {"notes": ["There are imaginary modes at 8 of the 8 wavevectors that were calculated. The lowest calculated mode is 168i cm⁻¹ at Γ. It has 100% of its kinetic energy on O. O moves furthest. So the crystal would distort at 0 K, unless zero-point motion prevents it. Heat can make such a structure stable, which harmonic phonons can't show.", "The optical frequencies at Γ are without the shift of the longitudinal modes, which takes none above the highest.", "The sums over the modes don't count as values, since they need every mode to be real. With every imaginary mode, which is 8.3% of all, taken as a real one of the same size, the sums over the zone give a mean frequency of 296 cm⁻¹, a zero-point energy of 55.1 meV per atom, and at 298 K an entropy of 28.0 and a heat capacity of 20.2 J/(K·mol of atoms). The lowest gap in the spectrum runs from 452 to 584 cm⁻¹.", "The remaining notes are on the crystal's structure and ground state.", "The crystal's relaxation began in space group Pmm2 with 20 atoms in the primitive cell, and ended within 0.03 Å of the higher symmetry of space group Pmmn.", "The crystal lies 65 meV per atom above another structure of this formula, a measured one (COD 2104688) in space group P2_1/c."]}, "run_times": {"this_property": ["Our DFT code, r²SCAN single point (20 atoms, 64 k-points): 22 s on 4 vCPUs (AMD EPYC).", "Our DFT code, r²SCAN single point, 82 runs: from 10 s (20 atoms, 64 k-points) to 29 s (40 atoms, 32 k-points) on 16 vCPUs (AMD EPYC), summing to 28 min.", "Our DFT code, r²SCAN DFPT permittivity and Born charges with their ground state (20 atoms, 36 k-points, further k-points of its own for the field's response): 18 s on 16 vCPUs (AMD EPYC).", "phonopy, phonon spectrum and thermal properties from given force constants (20 atoms): 9 s on 4 vCPUs (Intel Xeon).", "phonopy, phonon density of states from given force constants (20 atoms): 2 s on 4 vCPUs (Intel Xeon).", "phonopy, phonon dispersion from given force constants (20 atoms): 2 s on 4 vCPUs (Intel Xeon).", "Together these used 7.7 vCPU-hours."]}}